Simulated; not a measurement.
{"formula": "BiMg2O2(PO4)", "space_group": "Pnma", "property": "point defect", "of": {"defect": "Sn on Bi's site"}, "method": {"name": "r²SCAN supercell at one k-point, searched from several starting structures in PBEsol, corrected for its size, and set against HSE06's band edges", "program": "VASP 6.6.1, with our DFT code for the band edges and the permittivity, and pydefect 0.10.1 for the correction"}, "notes": ["Charges from +1 to −1 were calculated, in a supercell of 80 atoms whose images lie 9.4 Å apart. There, at one mean-value k-point, away from Γ, VASP relaxed eight defect structures with PBEsol, and then, with r²SCAN, the best at each charge that the defect held. A relaxation stops, often at its first step in the second functional, once it is predicted to gain under 4 meV more in the first or 8 meV in the second, and that gain is counted. One that runs out of steps may have up to 50 meV left. The size correction (after Kumagai and Oba) uses a static permittivity of 7.6 to 16.2 by axis.", "Only the nearest neighbours are listed, so longer bonds may be left out. In such a compound of Bi, HSE06's gap may be too wide as well as too narrow, and the levels' depths err with it. The edges' error also passes into the formation energies of charged states, and of those with a shallow or localised carrier.", "The remaining notes are on the crystal's structure and ground state.", "With spin–orbit coupling a gap in r²SCAN is usually too narrow, so it needn't be nearer the real one than the gap without."], "caution": "Some of these results are doubtful; see the notes after them.", "structure": {"cell": {"a": 11.901, "b": 5.286, "c": 7.808}, "sites": [["Bi", "4c", 0.0971, 0.25, 0.0088], ["Mg", "4c", 0.4011, 0.25, 0.1906], ["Mg", "4c", 0.4058, 0.25, 0.7984], ["P", "4c", 0.1983, 0.25, 0.4823], ["O", "4c", 0.2551, 0.25, 0.3068], ["O", "4c", 0.284, 0.25, 0.6274], ["O", "8d", 0.0045, 0.5019, 0.8281], ["O", "8d", 0.1245, 0.0077, 0.4946]], "relaxed_in": "r²SCAN", "starting_structure": "a calculated one from the Materials Project"}, "values": {"host_band_gap_eV": 5.08, "stable_charges": [1, 0, -1], "transition_levels": [{"charges": "+1/0", "above_valence_band_eV": 1.69, "below_conduction_band_eV": 3.4}, {"charges": "0/-1", "above_valence_band_eV": 2.48, "below_conduction_band_eV": 2.6}], "formation_energy_with_fermi_level_at_valence_band_top_eV": {"+1": 0.0, "0": 1.68, "-1": 4.17}, "formation_energy_with_fermi_level_in_mid_gap_eV": 1.62, "growth_for_these_energies": {"favours_the_defect": "most", "chemical_potentials_from_elements_at_0_K_eV": {"Sn": -1.06, "Bi": 0.0}, "in_equilibrium_with": ["elemental Bi", "solid SnO₂ from the Materials Project", "solid Mg₃(PO₄)₂ from the Materials Project", "solid Mg₂SnO₄ from Alexandria"]}, "unpaired_electrons": {"+1": 0, "0": 1, "-1": 0}, "capture_of_a_carrier": {"charge_before": 0, "captures": "electron", "zero_phonon_line_eV": 2.6, "relaxation_energy_eV": 1.16, "mean_phonon_energy_meV": 58, "huang_rhys_factor": 20.2, "classical_barrier_to_nonradiative_capture_eV": 0.44, "emission_peak_if_radiative_eV": 1.44, "emission_width_at_300_K_eV": 0.68}}, "ground_state": {"method": "r²SCAN", "program": "our DFT code", "energy_above_hull_meV_per_atom": 0, "magnetic_order": "none"}, "notes_on_the_results": {"notes": ["Aligned by the mean electrostatic potential, HSE06's valence-band top lies 0.57 eV below r²SCAN's, and its conduction-band bottom 0.22 eV above r²SCAN's, whose gap is 4.29 eV with the supercell's settings. These values leave out spin–orbit coupling, which narrows the ground state's gap by 0.45 eV. Unless it is said below, a deep level stays put while those edges move, so its depth changes by that edge's shift.", "At a charge of −1, it has 4 O at 2.23 Å, where Bi had 4 O at 2.19 to 2.23 Å. At a charge of 0, with one unpaired electron and 51% of the atoms' spin on one Sn, it has 4 O at 2.10 Å, where Bi had 4 O at 2.19 to 2.23 Å. At a charge of +1, it has 5 O at 2.00 to 2.41 Å, where Bi had 4 O at 2.19 to 2.23 Å, and lies 0.4 Å off the site.", "At a charge of 0 the defect can capture an electron from the conduction-band bottom, which frees 2.60 eV. The atoms then move, by 3.3 amu^½ Å in mass-weighted distance, and give 1.16 eV to phonons, so the emission peaks at 1.44 eV. Of that relaxation, 0.40 eV is the correction for the cell's size, mostly for the ions' polarisation beyond it. The motion and its forces are only those within the cell. By the forces that set off that motion, the phonons' mean energy is 58 meV, and so the Huang–Rhys factor is 20. That makes the band 0.61 eV wide at half its height in the cold, and 0.68 eV at 300 K. The two states' parabolas cross 0.44 eV up, which is the classical barrier to capture without light. Any error in HSE06's gap passes into these energies. Stiff modes rule the phonons' mean energy, so the Huang–Rhys factor is a lower bound. The electron is taken from its band's edge, though by this method it first traps itself in this crystal, by 0.45 eV, which would lower the zero-phonon line by as much. In our tests in GaN, this method's emission peaks were 0.15 to 0.9 eV too low.", "O₂ is taken as no richer than at 1000 K and 1 bar, and all else is at 0 K. With the Fermi level less than 0.92 eV below the conduction-band bottom its energy is below zero, so it would form until it had pushed the Fermi level back.", "The remaining notes are on the crystal's structure and ground state.", "The ground state's band edges weren't searched for again with spin–orbit coupling, so its gap with that may be too wide.", "Without spin–orbit coupling, a wide gap in r²SCAN of an oxide of Bi is typically within about 10% of the measured edge of absorption."], "on_the_method": {"known_error": "Twenty donors' levels were 0.15 eV from measured ones on average, but the seven deeper than 0.1 eV were 0.4 off and the worst 1.4; formation energies were 0.5 eV off for Schottky and Frenkel pairs, nearly all in halides, and a like calculation of neutral oxygen vacancies was 0.8 eV off."}}, "run_times": {"this_property": ["Our DFT code, r²SCAN single point (40 atoms, 24 k-points): 18 s on 4 vCPUs (AMD EPYC).", "Our DFT code, HSE06 single point with band energies (40 atoms, 18 k-points, bands at 3 k-points): 3.0 min on 16 vCPUs (AMD EPYC).", "Our DFT code, r²SCAN single point with band energies (40 atoms, 54 k-points, bands at 4 k-points): 22 s on 16 vCPUs (Intel Xeon).", "Our DFT code, r²SCAN DFPT Γ-point phonons, permittivity and Born charges with their ground state (40 atoms, 24 k-points, further k-points of its own for the field's response): 3.3 min on 16 vCPUs (AMD EPYC).", "pydefect, finite-size charge corrections, 9 runs: 2 to 3 s each on 4 vCPUs, summing to 21 s.", "Its runs, timed or not, include those on the perfect crystal, and any on an element, but not those behind its hull of competing phases."]}}